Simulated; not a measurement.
{"property": "capture of carriers at a defect's level", "host": "β-Ga₂O₃", "formula": "Ga2O3", "space_group": "C2/m", "defect": "Ti on a site of Ga", "symbol": "Ti_Ga", "level": "(+1/0)", "lies_on": "site 2 of Ga's 2 kinds (6 O at a mean 2.00 Å in the crystal)", "series": ["Capture at the levels of Ti_Ga in β-Ga₂O₃", "Capture at the (+1/0) level of Ti_Ga in β-Ga₂O₃, alone and with a neighbouring defect", "Capture at the (+1/0) level of defects on a site of Ga in β-Ga₂O₃", "Capture at the (+1/0) level of Ti on a cation's site, in several hosts"], "method": "Every value is calculated by DFT, and not measured, in our plane-wave PAW DFT code. Each is under its method's name: the screened hybrid HSE06; DD-r²SCAN, which is r²SCAN with a share of 1/ε∞ = 0.265 of unscreened exact exchange; the middle-range hybrid HISS; or plain r²SCAN, whose gap is too narrow. The cell has 170 sites, on r²SCAN's lattice, with one mean-value k-point and smooth cutoffs centred on 510 eV (HSE06 and HISS) and 540 eV (DD-r²SCAN and r²SCAN). Each charge's start came from a search of many sites, shapes and spins in r²SCAN and HSE06, on an earlier build. HSE06 relaxed those starts. To find two states that a downhill path joins, one charge's structure is then given the other charge and relaxed. Each method relaxed both states at those spins, and followed each along the line through the minima, with closed shells kept unpolarised. Lower electronic states were searched for at both minima's structures, and not at the other points. The points take a looser SCF tolerance than the default, which moved a test's energy by under 0.2 meV. Where the carrier leaves its orbital on the defect, the difference of the two curves is extended as a straight line. Levels have Kumagai and Oba's correction (Phys. Rev. B 89, 195205), and count from that method's own band edges. The ions beyond the cell are added, as a second vibration that a point charge displaces, to the relaxation energies, Huang–Rhys factors, light, barriers and cross-sections. Cross-sections follow Alkauskas, Yan and Van de Walle (Phys. Rev. B 90, 075202), on each method's anharmonic curves. All take HSE06's electron–phonon coupling with the bands within 26 meV of the edge, uncorrected for the cell's charge, and a point charge's Sommerfeld factor at HSE06's harmonic mean mass. That analysis is by our own code. There is no spin–orbit coupling, dispersion term, vibrational entropy or narrowing of the gap by vibrations.", "lab_check": {"result": "This kind missed most of the marks that were set before it was compared with measurements. Only its levels passed. The figures are HSE06's, mostly for Si, Ge and GaN, and no gate oxide or silicon nitride was checked.", "levels": "Passed in HSE06 and DD-r²SCAN, and missed in the other two. 55 of 57 were found, and missed by 0.13 eV on average (10% of the gap), and by up to 0.67. DD-r²SCAN's missed by 0.13, HISS's by 0.18 and r²SCAN's by 0.28. Differences within a host missed by 0.14 eV, which is 90% of their mean size, though those over 0.2 eV had the right sign in 93% of pairs. The only three in oxides (Ga₂O₃ and ZnO) were all about 0.4 eV too shallow (34 to 71% of their depth). HSE06's gaps of GaN and AlN are 8% too narrow, and the other hybrids' 5 to 16% too wide. Oxides' gaps may be further off.", "relaxation_energies": "Missed. 20 were too large by 0.17 eV on average (53% of the measured mean), as an offset and not a factor, and the other hybrids' were larger still. In GaN about 0.07 eV of that comes from how the measured ones are defined. Changes within a host were good to 28%, and those over 0.1 eV had the right sign in 96% of pairs. Ten phonon energies were 37% too low, largely as they leave out the ions beyond the cell.", "light": "Missed. All 16 energies were too low, by 0.45 eV on average (17%; DD-r²SCAN's missed by 12% and HISS's by 11%) and by up to 1.3 in ZnO, though changes over 0.2 eV within a host all had the right sign. Ten widths in GaN were within 11% on average, but their order was unreliable.", "cross_sections": "Missed badly. 30 of 44 got a value. The 16 that release under three times their relaxation energy were off by a median factor of 10, and by up to 10⁵. The other 14 were off by a median factor of about 6,000, and by up to 10¹⁰ or more, nearly all too low, as were all 7 at attractive centres.", "barriers": "Missed. The cross-sections' own had a value for only 11, which missed by 0.02 eV on average, or as much as their size. Of the 16 classical barriers on the curves, 8 were under 0.1 eV, and the rest were 0.12 to 2.3 eV. So a high barrier or a small cross-section here doesn't show that the real capture is slow."}, "known_error": "A random sample, of 69 levels of 25 defects, was repeated in HSE06 in a cell about twice as large, at one k-point. In gaps over 2 eV the levels moved by 0.3% of the gap on average, the relaxation energies by 1.5% of their mean and the barriers by 5% of theirs. In narrower gaps those were 1.3%, 7% and 27%, the last mostly in a few cases. Cross-sections typically moved under twofold, but at worst by over 10⁵ (in Ge). By the later, fuller set of those repeats, about one in nine distances between the minima, and one in seven Huang–Rhys factors, moved by 10% or more. Searching 26 crossings in all coordinates changed their barriers by about 20% of their mean, and lowered 5 by over 0.1 eV. In a small cell, VASP's HSE06 repeated 172 sums of the two relaxation energies to 0.3% of their mean in the wider gaps, and to 0.5% in the narrower. In one more it ended in another electronic state, and was 55% higher. A barrier that rests on an extended curve is rough. Searching 61 defects again, with three times the random moves, found a lower state at 7 of their 183 stable charges (4%).", "definitions": "Q is the mass-weighted distance along the straight line from the higher charge's minimum (x = 0) to the lower's (x = 1). A charge's relaxation energy is its energy at the other's structure above its own minimum. Its phonon energy is from the cell's curvature along Q about that minimum, and its Huang–Rhys factor counts the phonons in its relaxation. A barrier on the curves is the least classical energy at which the two states meet, with the carrier at its band's edge. Tunnelling or a crossing off the line can make a real activation energy far lower, and a repulsive centre's field adds to it. Marcus's is (released − λ)²/4λ, for the mean relaxation energy λ, where the two are within twofold. A capture is inverted if it releases more than the final charge's relaxation energy. Light's energies are vertical ones, between the level and that band's edge. They're given where they lie in the gap and both charges keep the carrier on the defect, and don't show that it glows. A width is at half height, for a Gaussian. It takes one vibration along the line for all those in the cell, and so is narrower than they would give wherever soft and stiff ones both take part. A cross-section is for direct capture by many phonons alone, into one final structure, and is the coefficient over √(3kT/m), with the density-of-states mass. It leaves out capture through excited or hydrogen-like states, other vibrations, Auger capture and light, so a real one can be far larger. The carrier is taken to be in its band, though many oxides trap holes by themselves. A host's atom between the sites, with an empty site beside it, has sometimes just swung aside by about 1 Å, with its bonds whole. A small v is a vacancy.", "notes_with_values_in_HSE06_unless_they_name_another_method": ["In this host HSE06 traps a hole with no defect, about 0.24 eV from its band's edge. So a defect binds one only by as much as its level is deeper than that."], "band_gap_eV": {"HSE06": 4.21, "DD-r²SCAN": 5.54, "HISS": 5.39, "r²SCAN": 3.02}, "level_above_valence_band_eV": {"HSE06": 3.51, "DD-r²SCAN": 3.99, "HISS": 3.74, "r²SCAN": 2.98}, "distance_between_the_minima_u½Å": {"HSE06": 1.56, "DD-r²SCAN": 1.57, "HISS": 1.58, "r²SCAN": 1.51}, "longest_move_of_an_atom_Å": {"HSE06": 0.12, "DD-r²SCAN": 0.12, "HISS": 0.13, "r²SCAN": 0.11}, "part_of_each_relaxation_energy_from_ions_beyond_the_cell_eV": 0.3, "states": [{"charge": 1, "net_spin_μB": 0, "structure_in_HSE06": "One Ti lies on a 6-fold site of Ga, with 6 O at 1.87 to 2.10 Å.", "relaxation_energy_eV": {"HSE06": 1.06, "DD-r²SCAN": 1.13, "HISS": 1.17, "r²SCAN": 0.95}, "phonon_energy_meV": {"HSE06": 54, "DD-r²SCAN": 56, "HISS": 57, "r²SCAN": 51}, "Huang_Rhys_factor": {"HSE06": 18.0, "DD-r²SCAN": 19.0, "HISS": 19.0, "r²SCAN": 17.0}}, {"charge": 0, "net_spin_μB": 1, "relaxation_is_a_rough_one_from_an_extended_curve_in": "r²SCAN", "relaxation_energy_eV": {"HSE06": 1.08, "DD-r²SCAN": 1.17, "HISS": 1.21, "r²SCAN": 0.77}, "phonon_energy_meV": {"HSE06": 51, "DD-r²SCAN": 53, "HISS": 54, "r²SCAN": 45}, "Huang_Rhys_factor": {"HSE06": 19.0, "DD-r²SCAN": 20.0, "HISS": 21.0, "r²SCAN": 14.0}}], "electron_capture": {"reaction": "Ti_Ga(+1) + e⁻ → Ti_Ga(0)", "centre": "attractive", "energy_released_eV": {"HSE06": 0.69, "DD-r²SCAN": 1.55, "HISS": 1.65, "r²SCAN": 0.05}, "barrier_rests_on_an_extended_curve_in": "r²SCAN", "barrier_on_the_curves_eV": {"HSE06": 0.04, "DD-r²SCAN": 0.03, "HISS": 0.04}, "Marcus's_barrier_eV": {"HSE06": 0.03, "DD-r²SCAN": 0.04, "HISS": 0.05, "r²SCAN": 0.19}, "emitted_light_eV": {"DD-r²SCAN": 0.38, "HISS": 0.45}, "absorbed_light_that_frees_the_carrier_eV": {"HSE06": 1.76, "DD-r²SCAN": 2.68, "HISS": 2.82, "r²SCAN": 0.99}, "doubts_on_the_cross_section": "An attractive centre often captures much faster through its hydrogen-like states.", "direct_multiphonon_cross_section_at_300_K_cm²": {"HSE06": 1.1e-15, "DD-r²SCAN": 2.1e-15, "HISS": 1.7e-15, "r²SCAN": 4.2e-18}, "its_range_among_the_hybrids_in_decades": 0.3, "in_HSE06": {"coupling_eV_per_u½Å": 0.014, "coupling_taken_at": "Ti_Ga(0)", "Sommerfeld_factor_at_300_K": 7.7, "coefficient_at_300_K_cm³_per_s": 2.6e-08, "cross_section_cm²": {"150 K": 2.1e-15, "450 K": 8.2e-16}, "its_activation_energy_near_300_K_eV": -0.02}}, "hole_capture": {"reaction": "Ti_Ga(0) + h⁺ → Ti_Ga(+1)", "centre": "neutral", "energy_released_eV": {"HSE06": 3.51, "DD-r²SCAN": 3.99, "HISS": 3.74, "r²SCAN": 2.98}, "Marcus's_barrier_eV": {"HSE06": 1.39, "DD-r²SCAN": 1.76, "HISS": 1.37, "r²SCAN": 1.31}, "emitted_light_eV": {"HSE06": 2.45, "DD-r²SCAN": 2.86, "HISS": 2.57, "r²SCAN": 2.03}, "its_width_at_0_K_eV": {"HSE06": 0.58, "DD-r²SCAN": 0.6, "HISS": 0.61, "r²SCAN": 0.55}, "absorbed_light_that_frees_the_carrier_eV": {"DD-r²SCAN": 5.16, "HISS": 4.94}, "doubts_on_the_cross_section": "In HSE06 the capture releases over three times its relaxation energy, where one vibration gives far too little, and other routes usually take over. The coupling along the line is very weak, as it is where symmetry forbids it, so other vibrations, or a band just past the edge, may carry the capture.", "direct_multiphonon_cross_section_at_300_K_cm²": {"HSE06": "under 1e-24", "DD-r²SCAN": "under 1e-24", "HISS": "under 1e-24", "r²SCAN": "under 1e-24"}, "in_HSE06": {"coupling_eV_per_u½Å": 0.0024, "coupling_taken_at": "Ti_Ga(+1)", "Sommerfeld_factor_at_300_K": 1.0}}, "agreement_between_methods": {"the_level_lies": {"in the gap's upper half": "HSE06, DD-r²SCAN, HISS and r²SCAN"}, "the_lower_barrier_on_the_curves_is": {"the electron's": "HSE06, DD-r²SCAN, HISS and r²SCAN"}, "the_electron's_capture_is": {"not inverted": "HSE06 and r²SCAN", "inverted": "DD-r²SCAN and HISS"}, "the_hole's_capture_is": {"inverted": "HSE06, DD-r²SCAN, HISS and r²SCAN"}, "range_of_λ_among_the_hybrids_as_percent_of_its_mean": 10}, "atoms_in_HSE06": {"orbital_that_takes_the_carrier": "By Löwdin's projections at x = 0.5 and one k-point, which can make like atoms differ, it has 86% on Ti1 (mostly d), and 0% on the half of the atoms that is furthest from the defect.", "bonds_and_near_distances_that_change_most_Å_from_+1_to_0": ["O1–Ti1 1.866 → 2.008", "O2–Ti1 1.866 → 2.007", "Ga2–O1 2.036 → 1.931", "O2–Ga1 2.035 → 1.931", "O7–Ga4 2.124 → 2.071", "Ga3–O2 1.875 → 1.825"], "columns": "atom | place at x = 0, in Å from the defect's middle | move to x = 1, in Å | moments at x = 0 and 1, in μB | Bader charges likewise", "nearest_atoms": ["Ti1 | 0.00 0.00 0.00 | -0.02 0.00 0.06 | 0.00 0.87 | 2.45 2.10", "O1 | 0.30 1.47 -1.10 | 0.04 0.11 -0.01 | 0.00 0.02 | -1.28 -1.34", "O2 | 0.30 -1.47 -1.11 | 0.04 -0.11 -0.01 | 0.00 0.02 | -1.28 -1.34", "O3 | -1.90 0.00 -0.26 | -0.05 0.00 -0.01 | 0.00 0.00 | -1.30 -1.34", "O4 | 1.88 0.00 0.70 | 0.03 0.00 0.05 | 0.00 0.00 | -1.34 -1.36", "O5 | -0.17 -1.49 1.46 | 0.01 -0.10 0.02 | 0.00 0.01 | -1.35 -1.36", "O6 | -0.17 1.50 1.46 | 0.01 0.09 0.02 | 0.00 0.01 | -1.35 -1.36", "Ga1 | -0.01 -3.08 0.10 | 0.01 0.02 -0.03 | 0.00 0.01 | 2.05 2.05", "Ga2 | -0.01 3.08 0.10 | 0.01 -0.02 -0.04 | 0.00 0.01 | 2.05 2.05", "Ga3 | -0.12 -1.52 -2.93 | 0.01 -0.01 0.05 | 0.00 0.01 | 1.99 1.98", "O7 | 1.87 -3.01 0.73 | 0.03 -0.04 0.02 | 0.00 0.00 | -1.34 -1.35", "Ga4 | 1.72 -4.57 2.17 | 0.01 0.01 -0.01 | 0.00 0.00 | 2.05 2.05"]}, "curves_in_HSE06": {"columns": "x | Q in u½Å | the cell's energy in eV above its own minimum, of Ti_Ga(+1) | of Ti_Ga(0). Brackets mark a point that the curve leaves out, as one charge's electrons are changing their state there or before it, and a dash one that wasn't obtained.", "points": ["-1.62 | -2.52 | 2.625 | –", "-1.22 | -1.90 | 1.421 | –", "-0.82 | -1.28 | 0.617 | –", "-0.42 | -0.65 | 0.152 | (1.232)", "0.00 | 0.00 | 0.000 | 0.782", "0.25 | 0.39 | 0.051 | 0.438", "0.50 | 0.78 | 0.199 | 0.193", "0.75 | 1.17 | 0.439 | 0.048", "1.00 | 1.56 | 0.766 | 0.000", "1.43 | 2.23 | 1.512 | 0.135", "1.90 | 2.97 | 2.604 | 0.594", "2.39 | 3.74 | 4.007 | 1.395", "2.91 | 4.55 | 5.784 | 2.597"]}, "host_crystal": {"primitive_cell_Å": ["0.0000 3.0398 0.0000", "-1.3888 0.0000 5.6410", "6.1283 -1.5199 0.0022"], "supercell_matrix": [[-2, -2, -1], [-4, 1, 0], [1, -1, -2]], "nearest_image_Å": 12.6, "means_over_directions_in_r²SCAN": {"optical_permittivity": 3.78, "static_permittivity": 11.0, "mean_longitudinal_optical_phonon_meV": 80}, "masses_of_one_band_and_valley_in_HSE06": {"electron": {"density_of_states": 0.27, "harmonic_mean": 0.27}, "hole": {"density_of_states": 3.7, "harmonic_mean": 3.6}}}, "run_times": ["HSE06 relaxation and search for lower electronic states in our DFT code, 3 runs (170 atoms): 22 to 34 s each on one H100.", "HSE06 in our DFT code: both charges' relaxations, the points of both curves, and the searches for lower electronic states (170 atoms): 192 s on one H100.", "HSE06 relaxation of the perfect supercell, and band edges in the primitive cell, in our DFT code (170 atoms): 19 s on one H200.", "HSE06 electron–phonon couplings with the band edges in our DFT code (170 atoms): 176 s on one H100.", "DD-r²SCAN in our DFT code: both charges' relaxations, the points of both curves, and the searches for lower electronic states (170 atoms): 266 s on one H100.", "DD-r²SCAN relaxation of the perfect supercell, and band edges in the primitive cell, in our DFT code (170 atoms): 17 s on one H200.", "HISS in our DFT code: both charges' relaxations, the points of both curves, and the searches for lower electronic states (170 atoms): 259 s on one H100.", "HISS relaxation of the perfect supercell, and band edges in the primitive cell, in our DFT code (170 atoms): 51 s on one H200.", "r²SCAN in our DFT code: both charges' relaxations, the points of both curves, and the searches for lower electronic states (170 atoms): 918 s on 32 vCPUs (AMD EPYC 9755).", "r²SCAN relaxation of the perfect supercell, and band edges in the primitive cell, in our DFT code (170 atoms): 20 s on 32 vCPUs (AMD EPYC)."]}